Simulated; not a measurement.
{"fragment": "SiH3SiHSiH3", "formula": "Si3H7", "covered_by": "CH2CHCH2*, 3 in the cell, or 2.9 a nm²", "face": "δ-Ni₂Si(100)", "about": "Part of a network of reactions for the thermal atomic layer deposition of Ni2Si on itself. The slab was cut from the crystal at rev-vdW-DF2's lattice (a = 5.016, b = 3.715, c = 7.040 Å), and is 6.9 Å thick, with its lowest 44% of atoms held and Ni outermost. In rev-vdW-DF2 it had the lowest surface energy, by only 1 to 3%, of 57 endings of 9 low-index faces that aren't polar, each in its smallest cell, at chemical potentials midway between those of the film's equilibria with its two neighbouring solids. In rev-vdW-DF2's tests of this slab with Cl, CO and an adatom, a finer k-mesh than the energies' moved an energy of adsorption by up to 0.007 eV (0.5%), a wider cell (where the site was the same) by 0.009 eV (0.7%), and more held layers by 0.07 eV (5.0%), where the percentages are of those energies' mean size. The film is taken to be this form of the crystal, though it may grow in another, or be amorphous.", "method": "Plane-wave PAW DFT in our DFT code. rev-vdW-DF2 made the structures and vibrations, from starts that learned potentials proposed, and r²SCAN+rVV10, optB88-vdW and RPBE are single points on those structures. optB88-vdW is close kin to rev-vdW-DF2, so their agreement shows little. RPBE has no dispersion, so it binds large fragments too weakly, to the slab and to each other. A star marks what is adsorbed. Energies are electronic, with no zero-point energy unless they say so. PET-MAD ran with D3 dispersion. The slab is Ni48Si24, with its lowest 32 atoms held, in a cell of 1.05 nm² by 25 Å, with a dipole correction. Its k-mesh is 2×2 shifted for structures and 3×3 for energies, which are extrapolated from a Gaussian smearing of 0.2 eV. Each energy had a search for lower electronic states. rev-vdW-DF2's also tested for a magnet, and the other methods have spin only where it found one. In a bond or a structure the slab's atoms are marked (s) and the layer's (l), and z is from the slab's highest atom under the layer alone. Atoms count as bonded within 1.22 times the sum of their covalent radii plus 0.1 Å, and hollows of different stacking aren't told apart. Wavenumbers are with the slab held still, so by the reduced mass the stretch of a bond to one of its atoms is too low, by up to about half where that atom is much the lighter. The layer is held still too, so the stretch of a heavy atom's bond to one of its light atoms can be several times too low. The layer's copies are spectators, and whatever the equation names is added to them. Every structure has that same count, which stay whole on the slab but are arranged anew, and its energy is taken against the layer alone, as its own search arranged it, which needn't be the lowest way. What is added can squeeze the spectators into the rest of a small cell, which can cost more than on a wide face at this coverage. Only a metal atom that is added, bare or in a complex, may bond to spectators, and not if one of its ligands is their like. Any other bond to one counts as another species, and so as another step. Whether such a layer would form, or last at a process's temperature, isn't tested here.", "the_layer_alone_in_rev-vdW-DF2": {"copies_by_their_bonds": {"C to 1 Ni (×3)": 3}}, "known_errors": ["Against 9 binding energies of H, O and small molecules on Ru, Rh and Ir, derived from measurements, the mean absolute error was 0.33 eV (29% of the mean size) in rev-vdW-DF2, 0.49 (43%) in r²SCAN+rVV10, 0.33 (29%) in optB88-vdW and 0.29 (25%) in RPBE. In rev-vdW-DF2, all of them were too strong. RPBE's error is mostly that of NH₃ and two alkanes, which it binds too weakly or not at all. In rev-vdW-DF2, 7 differences between them of over 0.2 eV (0.61 on average) were 25% off, and 100% had the right sign. So rev-vdW-DF2 missed our pass mark (0.2 eV and 25%, with differences under 50% off and 85% right in sign). Trends between faces are barely tested. No measured case had a halogen, a precursor or a large ligand, or was on Mo or a compound.", "That check is of clean faces. Among spectators only two values were checked, water's binding among O on Ru and CO's barrier to burning among O on Rh (with 0.44 of a layer, against the measured 0.5), and the mean absolute error was 0.18 eV (20% of the mean size) in rev-vdW-DF2, 0.33 (37%) in r²SCAN+rVV10, 0.18 (21%) in optB88-vdW and 0.27 (30%) in RPBE. These are too few for a pass.", "A lower arrangement may exist. A fragment that is no step's reactant has seldom had such a start.", "Of 161 random states and tops on covered faces, a search twice as long from another seed found one lower by over 0.1 eV for 29 (18%), by 1.12 eV at most, and only a higher one for 25. It found one for 1 of the 2 that had none.", "In 14 random cases with no spin in the narrower cells, VASP's r²SCAN+rVV10 gave the saddles' heights over their two ends within 0.008 eV of this program's on average (1.0% of their mean size), and 0.04 eV at worst."], "search": "The learned potential PET-MAD relaxed 64 starts, and then 32 changes to the lowest. One more had DFT's state on the clean face, held while the spectators settled. Some were set aside, as it bonded to a spectator (9 starts); it broke up (4 starts). Another learned potential relaxed the lowest again. DFT relaxed 6 of the proposed structures.", "reaction": "3 SiH4(g) → SiH3SiHSiH3* + 2.5 H2(g)", "its_energy_eV": {"covered": {"rev-vdW-DF2": -1.79, "r²SCAN+rVV10": -2.15, "optB88-vdW": -1.54, "RPBE": -0.05, "range": "2.10 eV, 152% of their mean size (0.61 eV without RPBE)", "signs": "agree"}, "clean": {"rev-vdW-DF2": -3.85, "r²SCAN+rVV10": -4.4, "optB88-vdW": -3.27, "RPBE": -2.5}}, "rise_from_the_clean_face_eV": {"rev-vdW-DF2": 2.06, "r²SCAN+rVV10": 2.25, "optB88-vdW": 1.73, "RPBE": 2.46, "range": "0.73 eV, 34% of their mean size (0.52 eV without RPBE)", "signs": "agree"}, "in_rev-vdW-DF2": {"bonded": "Si to 1 Ni; Si to 2 Ni and 1 Si; Si to 2 Ni; H to 1 Ni (×2)", "bonded_on_the_clean_face": "Si to 3 Ni; H to 1 Ni (×4); Si to 3 Ni and 3 Si; Si to 2 Ni", "bonds_to_the_slab_Å": {"Si1–Ni(s)": [2.29], "Si5–Ni(s)": [2.27, 2.27], "Si5–Si(s)": [2.86], "Si7–Ni(s)": [2.25, 2.38], "H8–Ni(s)": [1.56], "H10–Ni(s)": [1.56]}, "own_bonds_Å": {"Si1–H2": 1.52, "Si1–H3": 1.49, "Si1–H4": 1.51, "Si1–Si5": 2.75, "Si5–H6": 1.51, "Si5–Si7": 2.37, "Si7–H8": 1.75, "Si7–H9": 1.5, "Si7–H10": 1.71}, "bader_charge_e": 0.22, "bader_charges_e": {"Si1": 1.92, "Si5": 0.94, "Si7": 1.41}, "work_function_eV": {"the_layer_alone": 4.24, "with_it": 4.44}, "wavenumbers_cm-1": "112 152 155 191 215 228 272 280 311 351 405 455 459 508 590 609 628 658 863 926 928 971 1104 1647 1665 2019 2051 2068 2072 2157", "to_the_nearest_spectators_Å": ["H3–H(l) 1.82", "Si1–H(l) 2.48", "Si7–H(l) 2.89"], "structure_Å": "Si1 0.00 0.00 2.09; H2 0.71 0.47 3.34; H3 -1.40 0.45 2.34; H4 -0.01 -1.49 2.30; Si5 1.51 2.18 1.37; H6 2.41 2.10 2.57; Si7 -0.31 3.69 1.50; H8 -1.82 2.80 1.40; H9 -0.68 4.32 2.82; H10 0.42 5.12 0.93; Ni(s) 0.81 0.51 0.01; Si(s) 0.35 2.70 -1.19; Ni(s) 2.54 2.34 -0.65; Ni(s) -0.08 4.91 -0.53; Ni(s) -1.75 3.10 -0.13; H(l) -2.96 0.31 1.41; H(l) 2.25 -1.03 2.29; H(l) -2.89 4.92 1.94"}, "doubts": ["Some of these results are doubtful; see the notes after them."], "notes_on_the_results": {"doubts": ["In rev-vdW-DF2 1 of 6 starts of SiH3SiHSiH3* didn't stay as they were. The lowest of those became SiH3SiHSiH2* + H*, 0.36 eV above the given state, which may be short-lived.", "SiH3SiHSiH3* on the clean face is 0.74 eV higher in rev-vdW-DF2 in the lowest pose found with no bond past the usual limit.", "In rev-vdW-DF2 1 of 7 starts of SiH3SiHSiH3* on the clean face didn't stay as they were. The lowest of those became 2 SiH3* + SiH*, 0.01 eV above the given state, which may be short-lived."]}, "run_times": ["a search for a fragment's layers with the learned potential PET-MAD (152 atoms): 7,235 s on 16 vCPUs (AMD EPYC).", "anneals by molecular dynamics, and relaxations with a learned potential, and not DFT (96 atoms): 108 s on one shared H100.", "relaxations with a learned potential, and not DFT, 2 runs (96 to 106 atoms): 2 to 3 s each on one shared H100.", "rev-vdW-DF2 relaxation of a slab in our DFT code, 11 runs (96 to 106 atoms): 103 to 660 s each on 16 vCPUs (AMD EPYC, Intel Xeon).", "rev-vdW-DF2 single point on a slab in our DFT code, with a search for lower electronic states, 4 runs (96 to 106 atoms): 38 to 431 s each on 16 vCPUs (AMD EPYC).", "a search for a fragment's poses with the learned potential PET-MAD (82 atoms): 769 s on 16 vCPUs (AMD EPYC).", "a search for a fragment's poses among spectators with the learned potential PET-MAD (106 atoms): 501 s on 16 vCPUs (Intel Xeon).", "a search for spectators' places around a held fragment with the learned potential PET-MAD (106 atoms): 270 s on 16 vCPUs (Intel Xeon).", "r²SCAN+rVV10 single point on a slab in our DFT code, with a search for lower electronic states, 2 runs (96 to 106 atoms): 138 to 183 s each on 16 vCPUs (AMD EPYC).", "optB88-vdW single point on a slab in our DFT code, with a search for lower electronic states, 2 runs (96 to 106 atoms): 65 to 156 s each on 16 vCPUs (AMD EPYC, Intel Xeon).", "RPBE single point on a slab in our DFT code, with a search for lower electronic states, 2 runs (96 to 106 atoms): 40 to 63 s each on 16 vCPUs (AMD EPYC).", "rev-vdW-DF2 force constants of an adsorbate by finite differences in our DFT code, 2 runs (106 atoms): 546 to 1,238 s each on 16 vCPUs (Intel Xeon)."]}